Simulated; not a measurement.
{"formula": "AuCr(SO4)2", "space_group": "C2/m", "property": "band gap and magnetic moments under pressure", "method": {"name": "r²SCAN+U (U = 1 eV on Cr), from cells of slightly less and more volume with the shape and atoms relaxed, at 0 K", "program": "dft", "known_error": "In our tests of r²SCAN on nine mostly stiff crystals without moments, the gap's dE/d ln V was on average 1.0 eV from the measured one and its dE/dP 7 meV per GPa, though a soft crystal's error per GPa can be many times that, and those tests say nothing of a magnet's slopes."}, "notes": ["The slopes leave out spin–orbit coupling, which can change them.", "The remaining notes are on the crystal's structure and ground state.", "In our tests on oxides, the gap in r²SCAN with a U missed measured ones by 0.5 eV on average, and was about as often too wide as too narrow.", "With spin–orbit coupling a gap in r²SCAN+U is usually too narrow, so it needn't be nearer the real one than the gap without.", "r²SCAN+U can choose the wrong magnetic order, or give one to a crystal that really has none."], "caution": "Some of these results are doubtful; see the notes after them.", "structure": {"cell": {"a": 8.336, "b": 5.16, "c": 8.031, "beta": 100.57}, "sites": [["Au", "2a", 0, 0, 0], ["Cr", "2c", 0, 0, 0.5], ["S", "4i", 0.3206, 0, 0.3039], ["O", "4i", 0.2138, 0, 0.4304], ["O", "4i", 0.2352, 0, 0.127], ["O", "8j", 0.0736, 0.2673, 0.6729]], "relaxed_in": "r²SCAN+U (U = 1 eV on Cr)", "starting_structure": "a calculated one from the Alexandria database"}, "values": {"gap_slope_with_pressure_meV_per_GPa": null, "gap_slope_with_log_volume_eV": null, "least_direct_gap_slope_with_log_volume_eV": null, "log_moment_slope_with_log_volume": null, "hydrostatic_bulk_modulus_GPa": null}, "ground_state": {"method": "r²SCAN+U", "program": "dft", "energy_above_hull_meV_per_atom": 63, "band_gap_eV": 2.32, "band_gap_with_spin_orbit_eV": 2.06, "magnetic_order": "antiferromagnetic"}, "notes_on_the_results": {"notes": ["Under pressure the cell has a strain that costs next to nothing, so no slope is given.", "A small strain leads to a lower energy, so the structure may be unstable, and these results are for it with its symmetry kept."]}, "run_times": {"this_property": ["r²SCAN+U relaxation in a fixed cell, 7 runs (24 atoms, 120 k-points, spin-polarised): from 78 s (9 steps) to 1.7 min (8 steps) on 16 vCPUs (AMD EPYC), summing to 10 min."]}}